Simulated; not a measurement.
{"formula": "Ca2AuSb", "space_group": "Fm-3m", "property": "point defect", "of": {"defect": "C on Sb's site"}, "method": {"name": "HSE06 supercell at one k-point, with the atoms held where r²SCAN+rVV10 left them after a search in PBEsol, and corrected for its size", "program": "VASP 6.6.1, with our DFT code for the band gap and the permittivities, our DFT code for the step to the valence-band top, and pydefect 0.10.1 for the correction", "known_error": "Only two deep acceptors' levels were checked, which were 0.06 and 0.13 eV deeper than measured. Any check of this hybrid's levels against measurement, here or in the notes, used r²SCAN's step from the supercell's highest filled level to the valence-band top. None was repeated with the hybrid's own step, which is used here. That step is calculated in our DFT code, and is taken to be the same in VASP."}, "notes": ["Charges from +3 to −1 were calculated, in a supercell of 48 atoms whose images lie 10.5 Å apart. There, at one mean-value k-point, away from Γ, VASP relaxed 18 defect structures with PBEsol, and then, with r²SCAN+rVV10, the best at each charge that the defect held. A relaxation stops, often at its first step in the second functional, once it is predicted to gain under 4 meV more in the first or 8 meV in the second, and that gain is counted. One that runs out of steps may have up to 50 meV left. The size correction (after Kumagai and Oba) uses a static permittivity of 47. Across a direct gap of only 0.50 eV that permittivity may be too large, and so the correction too small.", "A shallow level's depth isn't the hybrid's own, since the model takes its mass and permittivity from the study in r²SCAN.", "The remaining notes are on the crystal's structure and ground state.", "The ground state's two gaps alone don't show whether spin–orbit coupling has inverted the bands.", "Without spin–orbit coupling, a narrow gap in r²SCAN+rVV10 of a compound of Sb, Te, Hg or Tl can be too wide as well as too narrow.", "With spin–orbit coupling a gap in r²SCAN+rVV10 is usually too narrow, unless the bands are inverted, so it needn't be nearer the real one than the gap without."], "caution": "Some of these results are doubtful; see the notes after them.", "values": {"host_band_gap_eV": 0.36, "stable_charges": [0, -1], "transition_levels": [{"charges": "0/-1", "above_valence_band_eV": 0.0, "below_conduction_band_eV": 0.36, "kind": "shallow acceptor"}]}, "structure": {"cell": {"a": 7.446}, "sites": [["Ca", "8c", 0.25, 0.25, 0.25], ["Au", "4a", 0, 0, 0], ["Sb", "4b", 0.5, 0.5, 0.5]], "relaxed_in": "r²SCAN+rVV10", "starting_structure": "a calculated one from the Open Quantum Materials Database"}, "ground_state": {"method": "r²SCAN+rVV10", "program": "our DFT code", "energy_above_hull_meV_per_atom": 43, "magnetic_order": "none"}, "notes_on_the_results": {"notes": ["VASP then ran HSE06 on three of the defect's structures and on the perfect cell, with the atoms held. Those are the states that were stable in r²SCAN or might become so, and the hybrid hasn't tested any other charge. The valence-band top is the perfect cell's highest level, moved by HSE06's own step from its k-point to the true top, and the gap of 0.4 eV is HSE06's by our DFT code. These values leave out spin–orbit coupling, which narrows the ground state's gap by 0.38 eV. The step from the perfect cell's highest filled level to the valence-band top is 0.77 eV, by two HSE06 runs in our DFT code on r²SCAN+rVV10's structures: the perfect supercell at its one k-point, and the crystal's own cell on a k-mesh. Having only one k-point shifts that level, usually downwards through the exact exchange, and counting the step from it cancels that error.", "As the Fermi level rises through the gap, the defect's charge goes from 0 to −1. (0/−1) is shallow: no deeper state of its hole was found, and a hydrogen-like model with a calculated band mass of 0.1 free-electron masses binds it by under 0.01 eV. No positive state was found to be stable in the gap (though the crossing (+1/−1) lies only 0.13 eV inside the valence band).", "Counting from the valence-band top, the study from r²SCAN+rVV10's energies, in the same gap, has (0/−1) shallow, under 0.01 eV from the valence-band top by a hydrogen-like model.", "At a charge of −1, it has 1 Au at 2.07 Å and 4 Ca at 2.46 Å, where Sb had 8 Ca at 3.22 Å and 6 Au at 3.72 Å (of which 4 Ca are now 4.70 to 4.77 Å away and 5 Au are now 4.16 to 5.51 Å away), and lies 2.1 Å off the site.", "At a charge of −1 it has moved so far that it is really an interstitial beside a vacancy. Only the nearest neighbours are listed, so longer bonds may be left out.", "The remaining notes are on the crystal's structure and ground state.", "Another structure of this formula, one from our own calculations in space group P2_1/m, lies 42 meV per atom below the crystal."]}, "run_times": {"this_property": ["Our DFT code, r²SCAN single point, 2 runs (4 atoms): 5 s (5×5×5 k-mesh) and 6 s (7×7×7 k-mesh) on 4 vCPUs (AMD EPYC).", "Our DFT code, r²SCAN single point with band energies, 4 runs (4 atoms, 6×6×6 k-mesh): from 6 s (bands at 18 k-points) to 7 s (bands at 21 k-points) on 4 vCPUs (AMD EPYC), summing to 26 s.", "Our DFT code, HSE06 single point with band energies (4 atoms, 5×5×5 k-mesh, bands at 3 k-points): 13 s on 16 vCPUs (AMD EPYC).", "Our DFT code, r²SCAN single point with band energies (4 atoms, 6×6×6 k-mesh, bands at 4 k-points): 6 s on 4 vCPUs (Intel Xeon).", "Our DFT code, r²SCAN DFPT Γ-point phonons, permittivity and Born charges with their ground state (4 atoms, 7×7×7 k-mesh, 11×11×11 k-mesh for the density and further k-points of its own for the field's response): 2.2 min on 4 vCPUs (Intel Xeon).", "pydefect, finite-size charge corrections, 23 runs: 2 s each on 4 vCPUs (Intel Xeon), summing to 46 s.", "Our DFT code, HSE06 single point of the perfect supercell for the step to the valence-band top (48 atoms, 1 k-point): 16 s on 16 vCPUs (Intel Xeon).", "Our DFT code, HSE06 single point with band edges for the step to the valence-band top (4 atoms, 252 k-points): 12 s on 16 vCPUs (Intel Xeon).", "Its runs, timed or not, include those on the perfect crystal, and the semilocal search for the defect's structures."]}}